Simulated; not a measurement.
{"formula": "Ag2Te2O7", "space_group": "Imma", "property": "Bader charges", "method": {"name": "r²SCAN, with Bader's analysis of the density", "program": "our DFT code", "known_error": "In our tests on over 100 crystals, our DFT code's and VASP's mean charges of an element differed by 0.01 e in the median, and by about 0.3 e at most, in perchlorates, where our DFT code's match a calculation with all the electrons."}, "notes": ["Sites are numbered by element in the order of the structure's list, and are given only where an element's atoms differ by 0.05 e or more.", "A Bader charge is not an oxidation state: in a salt it's usually smaller, and in an alloy it also counts how the atoms share the space.", "Our own script averages the atoms' charges, and gives any maximum of the density on a bond between two like atoms of a non-metal or metalloid to those atoms.", "Electrons between the atoms, as in an electride, count as an atom's unless the density has a maximum there.", "The values leave out spin–orbit coupling.", "The remaining notes are on the crystal's structure and ground state.", "r²SCAN puts Cu's and Ag's filled d levels too high, so such a compound's gap is typically 0.8 to 1.5 eV too narrow, and can close."], "structure": {"cell": {"a": 7.299, "b": 10.229, "c": 7.578}, "sites": [["Ag", "4a", 0, 0, 0], ["Ag", "4c", 0.25, 0.25, 0.25], ["Te", "4b", 0, 0, 0.5], ["Te", "4d", 0.25, 0.25, 0.75], ["O", "4e", 0, 0.25, 0.8394], ["O", "8h", 0, 0.0837, 0.2826], ["O", "16j", 0.2023, 0.1205, 0.5731]], "relaxed_in": "r²SCAN", "starting_structure": "a calculated one from the Materials Project"}, "values": {"mean_charges_e": {"Ag": 0.78, "Te": 3.41, "O": -1.2}, "charges_of_unlike_sites_e": {"Te1": 3.35, "Te2": 3.48, "O1": -1.24, "O2": -1.12, "O3": -1.22}, "mean_basin_volumes_Å3": {"Ag": 17.9, "Te": 8.8, "O": 12.6}}, "ground_state": {"method": "r²SCAN", "program": "our DFT code", "energy_above_hull_meV_per_atom": 0, "magnetic_order": "none"}, "notes_on_the_results": {"notes": ["The remaining notes are on the crystal's structure and ground state.", "Spin–orbit coupling takes the ground state's density of states at the Fermi level from 0.09 to 0.04 per eV per atom."]}, "run_times": {"this_property": ["Our DFT code, r²SCAN single point with Bader charges (22 atoms, 7×7×7 k-mesh): 22 s on 16 vCPUs (AMD EPYC)."]}}